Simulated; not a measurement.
{"material": "amorphous Sb₂₄Se₇₆", "family": "infrared chalcogenide glasses", "design": {"base": "Se", "second": "Sb", "second_percent": 24, "third": null, "third_percent": 0, "fourth": null, "fourth_percent": 0}, "nominal_atomic_percent": {"Sb": 24.0, "Se": 76.0}, "method": "One cell of this glass. A learned potential (a NEP) made a melt of about 100 atoms at 1400 K. The DFT code then cooled it on r²SCAN+rVV10's own forces, from 1200 to 300 K at 14 K/ps under 0.3 GPa, at Γ, with large-core PAW datasets, a cutoff of 300 eV, a smearing of 0.15 eV, steps of 10 fs and a loose convergence of the electrons. It then relaxed the atoms and the volume at 0 K, with its usual datasets. One cell's values scatter about the glass's. The load was chosen to bring six trial glasses near their measured densities when a learned potential cooled them. So fast a quench leaves more disorder than a real glass has, and the composition may really crystallise or unmix. The DFT code calculated the cells in r²SCAN+rVV10 at Γ, without spin. A cell counts as relaxed if no force is over 0.15 eV/Å. A learned potential proposes how the ions follow a strain or a field, and directions in which it slides are pinned. That can leave one cell's modulus a fifth too high. The moduli are Voigt's averages, an upper bound. Neighbours are counted within 0.4 Å of the sum of their covalent radii but not across four-membered rings, and their means are over the atoms. The mean bond length averages each kind of bond's median. The formation energy is from the elements' crystals, in the same build and at the same cutoff but on their own k-meshes, with no correction. The electrons' responses are plain r²SCAN's. ε∞ and the Born charges are by perturbation theory, on a shifted 2×2×2 mesh. The spectrum is the DFT code's, of independent electrons on a 2×2×2 mesh, with the empty bands raised by HSE06's shift. Tauc's line is fitted where α is 100,000 to 400,000 per cm. The index is at 1550 nm, from that spectrum alone. The index leaves out the defects' absorption, below the Tauc gap or under 0.25 eV in r²SCAN. From that cut up to the foot of the range of Tauc's fit, or to 0.2 eV above the cut if that is higher, ε₂ is capped by a curve of Tauc's form, (1 − cut/E)², which is scaled to meet the spectrum there, so that ε₂ falls to zero with no step. That shape is a choice. The cut, and the share of ε₂ that the cap keeps, are the whole glass's. A nearly gapless cell's index can be a fifth from the others'. In plain r²SCAN this cell's gap is 1.30 eV at Γ, but 1.17 eV on the spectrum's mesh, so a gap at Γ overstates its band gap.", "check_against_measurements": "None of these values has been checked against measurements.", "atoms_in_the_cell": {"Sb": 24, "Se": 76}, "density_g_per_cm3": 4.623, "youngs_modulus_gpa": null, "mean_coordination": 2.24, "mean_bond_length_angstrom": 2.521, "formation_energy_ev_per_atom": -0.062, "static_dielectric_constant": 11.526, "refractive_index": 2.788, "tauc_gap_ev": 1.626, "bulk_modulus_gpa": null, "shear_modulus_gpa": null, "electronic_dielectric_constant": 7.923, "hse06_gap_between_levels_at_gamma_ev": 1.781, "failures": [], "structure_relaxed_by_dft": {"cubic_cell_side_angstrom": 14.744, "positions_angstrom": {"Sb": [[13.938, 6.237, 13.839], [14.345, 1.332, 9.074], [12.714, 1.985, 13.02], [5.771, 4.031, 7.321], [9.954, 8.184, 10.403], [8.133, 0.438, 11.971], [3.583, 7.039, 5.92], [0.311, 4.832, 4.156], [1.107, 8.612, 4.453], [1.651, 0.778, 14.42], [14.622, 5.023, 9.21], [4.491, 6.411, 12.123], [10.473, 8.307, 1.909], [2.726, 10.19, 11.987], [7.956, 7.076, 13.838], [6.662, 8.328, 4.348], [11.263, 2.97, 7.156], [10.782, 10.903, 5.921], [8.68, 11.954, 1.999], [5.607, 12.466, 5.435], [4.49, 14.194, 12.102], [5.637, 3.555, 14.58], [8.703, 2.446, 2.368], [0.256, 12.192, 0.986]], "Se": [[8.124, 12.457, 11.91], [4.411, 8.836, 3.029], [2.705, 1.183, 3.597], [4.367, 12.557, 3.1], [4.147, 8.501, 10.621], [6.263, 3.56, 10.744], [13.311, 8.848, 3.986], [0.77, 1.24, 4.866], [13.217, 10.081, 6.008], [2.585, 3.306, 2.446], [14.445, 12.488, 9.495], [9.81, 1.362, 10.17], [2.791, 14.316, 8.204], [4.814, 1.247, 0.891], [10.542, 6.915, 7.127], [1.085, 3.103, 7.861], [5.194, 10.744, 1.907], [2.102, 7.374, 8.033], [14.432, 0.062, 12.825], [8.13, 2.937, 14.607], [10.82, 5.887, 11.272], [3.111, 1.579, 12.402], [0.678, 4.171, 13.143], [9.319, 13.749, 3.773], [5.424, 7.469, 14.307], [12.541, 0.72, 7.307], [7.452, 0.249, 3.009], [5.887, 5.121, 1.921], [8.06, 8.764, 1.153], [7.302, 11.45, 8.321], [12.011, 3.786, 1.524], [5.748, 1.567, 6.497], [12.995, 3.267, 10.18], [7.814, 1.005, 7.452], [8.673, 6.839, 8.577], [1.225, 6.767, 2.647], [9.328, 1.875, 5.814], [13.916, 0.388, 3.325], [9.182, 12.775, 8.327], [10.961, 11.19, 8.506], [10.772, 10.386, 13.183], [7.459, 10.756, 4.823], [11.656, 1.538, 0.688], [2.453, 13.018, 14.637], [12.199, 3.333, 4.745], [0.254, 3.432, 1.862], [7.945, 8.843, 11.95], [11.482, 8.382, 14.24], [0.98, 12.024, 3.496], [4.298, 3.75, 9.431], [13.027, 6.727, 11.39], [1.542, 5.237, 11.25], [5.799, 7.909, 6.818], [11.414, 0.224, 11.501], [2.431, 12.867, 6.385], [0.126, 10.19, 9.234], [6.603, 3.548, 3.496], [9.843, 8.434, 5.492], [5.982, 14.431, 14.336], [1.909, 13.127, 10.038], [6.098, 0.574, 10.383], [10.952, 10.784, 2.513], [3.842, 10.989, 6.667], [11.789, 13.4, 0.251], [6.388, 11.743, 10.584], [0.272, 7.064, 6.5], [13.663, 12.964, 4.196], [12.576, 5.701, 4.434], [11.595, 5.192, 14.438], [0.248, 9.488, 11.468], [6.813, 5.906, 11.058], [2.613, 9.099, 14.386], [12.475, 11.939, 13.179], [3.826, 4.495, 5.682], [9.494, 13.493, 14.734], [0.412, 9.686, 0.215]]}}, "notes_on_the_results": {"why_null": "Values of youngs_modulus_gpa, bulk_modulus_gpa and shear_modulus_gpa that aren't known to be sound are left out."}, "run_times": ["melt and quench on a learned NEP in LAMMPS, and an anneal on PET-MAD-S 1.6, of which only 4 hot melts are used here, 6 runs (100 atoms): 764 to 901 s each on 4 vCPUs (Intel Xeon).", "r²SCAN+rVV10 dynamics in the DFT code, for one of a quench's four stages, 16 runs (100 atoms): 167 to 248 s each on one H100.", "r²SCAN+rVV10 relaxation, 4 runs (100 atoms): 105 to 723 s each on 8 vCPUs (AMD EPYC, Intel Xeon).", "r²SCAN optical spectrum and HSE06 levels in the DFT code, 4 runs (100 atoms): 148 to 445 s each on 16 vCPUs (AMD EPYC, Intel Xeon).", "r²SCAN+rVV10 elastic constants in the DFT code, with the ions' moves proposed by the learned potential PET-MAD-S 1.6, 4 runs (100 atoms): 197 to 496 s each on 16 vCPUs (AMD EPYC, Intel Xeon).", "r²SCAN response to a field in the DFT code, 4 runs (100 atoms): 23 to 32 s each on one H100.", "r²SCAN+rVV10 force constants in the DFT code, along moves proposed by the learned potential PET-MAD-S 1.6, 4 runs (100 atoms): 242 to 369 s each on 16 vCPUs (Intel Xeon)."]}